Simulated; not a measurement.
{"formula": "Na5Al3F14", "space_group": "P4/mnc", "property": "relaxed structure and ground state", "method": {"name": "r²SCANh", "program": "dft", "in_general": "The crystal is relaxed with density functional theory in a plane-wave PAW code, using r²SCANh, a hybrid of r²SCAN with a tenth of exact exchange, with spin. DFT starts from a learned potential's guess (PET-MAD or PET-OMat) where that lies near the starting structure, and from the starting structure too where the guess goes far. A few collinear magnetic orders are tried wherever a moment survives, and the relaxation keeps the starting symmetry unless such an order lowers it. All this is at 0 K, for perfectly ordered crystals, without zero-point energy, spin–orbit coupling, a Hubbard U or long-range dispersion forces. Here r²SCAN relaxes each crystal first and searches its magnetic orders. r²SCANh then relaxes it again on a coarser k-mesh, and its energy is corrected to the usual mesh by the change that r²SCAN shows between the two. That leaves an error of about 2 meV per atom in an insulator, and up to 20 in a metal. Where both functionals give a crystal no moments and a gap of over 0.15 eV, and r²SCAN shows that the coarser mesh displaces its structure, that is corrected in the same way."}, "structure": {"cell": {"a": 6.938, "c": 10.351}, "sites": [["Na", "2a", 0, 0, 0], ["Na", "8g", 0.2202, 0.7202, 0.25], ["Al", "2b", 0, 0, 0.5], ["Al", "4c", 0, 0.5, 0], ["F", "4e", 0, 0, 0.3274], ["F", "8h", 0.2521, 0.5726, 0], ["F", "16i", 0.0409, 0.3197, 0.1207]], "relaxed_in": "r²SCANh", "starting_structure": "a measured one from the Crystallography Open Database", "before_relaxation": {"space_group": "P4/mnc", "cell": {"a": 7.014, "c": 10.402}, "sites": [["Na", "2a", 0, 0, 0], ["Na", "8g", 0.2232, 0.7232, 0.25], ["Al", "2b", 0, 0, 0.5], ["Al", "4c", 0, 0.5, 0], ["F", "4e", 0, 0, 0.3289], ["F", "8h", 0.2523, 0.5642, 0], ["F", "16i", 0.0364, 0.3206, 0.1198]]}}, "values": {"volume_Å3_per_atom": 11.32, "density_g_per_cm3": 3.08, "formation_energy_eV_per_atom": -3.559, "band_gap_eV": 8.93, "least_direct_gap_eV": 8.96, "magnetic_order": "none"}, "measured": ["Measured at an unlisted temperature: a = 7.014 Å and c = 10.402 Å (Jacoboni et al., Journal of Solid State Chemistry, 1981; COD 9012139). The relaxed volume is 2.6% smaller. In the measured cell, the relaxed fractional coordinates put every atom within 0.06 Å of its measured place."], "notes_on_the_results": {"notes": ["Relaxed Na₅Al₃F₁₄: space group P4/mnc, 44 atoms in the primitive cell, 11.32 Å³ per atom, 3.08 g/cm³", "Neighbours: Na1 has 8 F at 2.56 Å [distorted NaF₈ cube]. Na2 has 8 F (4 at 2.24 to 2.27 and 4 at 2.60 to 2.79 Å) [2 more F at 3.33 Å]. Al1 and Al2 have 6 F at 1.79 to 1.82 Å [AlF₆ octahedron]. F1 has 1 Al at 1.79 Å and 4 Na at 2.60 Å. F2 has 2 Al at 1.79 and 1.82 Å (148° apart) and 2 Na at 2.79 Å. F3 has 1 Al at 1.79 Å and 3 Na (1 at 2.24, 1 at 2.27 and 1 at 2.56 Å). The shortest Na–Al distance is 3.37 Å, Al–Al 3.47 Å and Na–Na 3.49 Å.", "Formation energy: −3.559 eV per atom, from bcc Na (space group Im-3m), fcc Al (space group Fm-3m) and F₂ molecules.", "Magnetism: no moments.", "r²SCAN had relaxed the crystal to 11.40 Å³ per atom.", "Band gap (r²SCANh): 8.93 eV, indirect, from M to Γ. The least direct gap is 8.96 eV, at Γ. On this structure r²SCAN's gap is 7.85 eV, and its least direct gap is 7.88 eV."]}, "run_times": {"this_calculation": ["The learned potential PET-MAD, first guess at the structure, which DFT may not use (44 atoms): 10 s on 4 vCPUs (Intel Xeon).", "r²SCAN single point, 3 runs (44 atoms): from 40 s (72 k-points) to 46 s (36 k-points, spin-polarised) on 16 vCPUs (Intel Xeon), summing to 2.1 min.", "r²SCAN single point (44 atoms, 8 k-points): 7 s on 4 vCPUs (AMD EPYC).", "r²SCAN relaxation (44 atoms, 36 k-points, 4 steps): 16 s on 16 vCPUs (Intel Xeon).", "r²SCANh relaxation (44 atoms, 8 k-points, 5 steps): 80 s on 16 vCPUs (Intel Xeon).", "r²SCAN single point with band energies, 2 runs (44 atoms, 36 k-points): 12 s (bands at 15 k-points) and 14 s (bands at 34 k-points) on 16 vCPUs.", "r²SCANh single point with band energies (44 atoms, 18 k-points, bands at 1 k-point): 37 s on 16 vCPUs (AMD EPYC).", "Together these used 77 vCPU-minutes."]}}